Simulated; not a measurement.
{"series": "Ta in the voids of amorphous Ta–Si–N with about 2.5 to 3 Ta to each Si", "what_changes": "the share of N", "about": "These values are gathered from the members' own records, and the series may have further members that aren't given here. A pair of members is compared in the methods that have both. The methods disagree on it if two put it in opposite orders, each by more than any stated margin, and it's otherwise too close to tell if one is within that margin. Signs are counted likewise. A percentage is null where the mean size is within the margin. Agreement between methods doesn't show that they're right.", "quantities": [{"quantity": "the mean solution energy of an extra atom that was put into a void, against its element, in eV", "methods_and_checks": ["Plane-wave PAW DFT, on paths that a learned potential proposed, in cells of 100 to 120 atoms that learned potentials quenched. The other methods are single points on them, and PBEsol's and RPBE's are scaled to their own volumes. This missed its check. It rests on three loose measurements of Cu's activation energy, with a mark of 25% on average. The last probably includes the energy of solution, and our mean top over the element is 58% under it. We found no value that we could use for amorphous Ta–N, Ta–Si–N, Ti–Si–N, W–N or a carbide. In 32 scored cases in metallic glasses the same barrier was on average 53% off, and too low in all. So these single hops' barriers and rates shouldn't be taken for those of long-range diffusion. No solution energy was checked. Sites differ, so in nitrides and carbides a case's mean solution energy has a standard error of about 0.24 eV (34% of its typical size), and its mean barrier one of 0.23 eV (18%). In other hosts those are 0.16 eV (26%) and 0.18 eV (16%)."], "members": [{"member": "amorphous Ta₇₅Si₂₅", "note": "In 3 of 6 places it took a host atom's site. Its record has doubts on 1 of 6 places.", "r²SCAN": 1.5, "PBEsol": 1.47, "RPBE": 1.43}, {"member": "amorphous Ta₅₀Si₂₀N₃₀", "note": "In 2 of 6 places it took a host atom's site. Its record has doubts on 2 of 6 places.", "PBEsol": 0.02, "RPBE": 0.2}, {"member": "amorphous Ta₃₆Si₁₄N₅₀", "note": "Its record has doubts on 3 of 6 places.", "r²SCAN": -0.51, "PBEsol": -1.02, "RPBE": -0.32}]}, {"quantity": "the mean barrier of the lowest single hop that was found from where it came to rest, in eV", "methods_and_checks": ["Plane-wave PAW DFT, on paths that a learned potential proposed, in cells of 100 to 120 atoms that learned potentials quenched. The other methods are single points on them, and PBEsol's and RPBE's are scaled to their own volumes. This missed its check. It rests on three loose measurements of Cu's activation energy, with a mark of 25% on average. The last probably includes the energy of solution, and our mean top over the element is 58% under it. We found no value that we could use for amorphous Ta–N, Ta–Si–N, Ti–Si–N, W–N or a carbide. In 32 scored cases in metallic glasses the same barrier was on average 53% off, and too low in all. So these single hops' barriers and rates shouldn't be taken for those of long-range diffusion. No solution energy was checked. Sites differ, so in nitrides and carbides a case's mean solution energy has a standard error of about 0.24 eV (34% of its typical size), and its mean barrier one of 0.23 eV (18%). In other hosts those are 0.16 eV (26%) and 0.18 eV (16%)."], "members": [{"member": "amorphous Ta₇₅Si₂₅", "note": "In 3 of 6 places it took a host atom's site. Its record has doubts on 1 of 6 places.", "r²SCAN": 1.63, "PBEsol": 1.56, "RPBE": 1.51}, {"member": "amorphous Ta₅₀Si₂₀N₃₀", "note": "In 2 of 6 places it took a host atom's site. Its record has doubts on 2 of 6 places.", "RPBE": 1.45}, {"member": "amorphous Ta₃₆Si₁₄N₅₀", "note": "Its record has doubts on 3 of 6 places.", "r²SCAN": 2.43, "PBEsol": 2.32, "RPBE": 2.22}]}, {"quantity": "the mean energy at that hop's top, against the guest's element, in eV", "methods_and_checks": ["Plane-wave PAW DFT, on paths that a learned potential proposed, in cells of 100 to 120 atoms that learned potentials quenched. The other methods are single points on them, and PBEsol's and RPBE's are scaled to their own volumes. This missed its check. It rests on three loose measurements of Cu's activation energy, with a mark of 25% on average. The last probably includes the energy of solution, and our mean top over the element is 58% under it. We found no value that we could use for amorphous Ta–N, Ta–Si–N, Ti–Si–N, W–N or a carbide. In 32 scored cases in metallic glasses the same barrier was on average 53% off, and too low in all. So these single hops' barriers and rates shouldn't be taken for those of long-range diffusion. No solution energy was checked. Sites differ, so in nitrides and carbides a case's mean solution energy has a standard error of about 0.24 eV (34% of its typical size), and its mean barrier one of 0.23 eV (18%). In other hosts those are 0.16 eV (26%) and 0.18 eV (16%)."]}]}